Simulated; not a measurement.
{"formula": "Ba2Pt4ZnGe3", "space_group": "P-4m2", "property": "orbital make-up of the electronic states", "method": {"name": "r²SCAN, with Löwdin's projections of the states", "program": "our DFT code", "known_error": "In our tests on 61 crystals, our DFT code and VASP agreed within 0.05 eV on a centre and 1 point on a share nine times in ten, but another choice of orbitals often changes a share by 10 to 60% of itself, and typically moves a centre by 0.1 eV, or by 0.3 for an early metal's d and 0.7 for a metal's p."}, "notes": ["Our DFT code projects the states on free atoms' orbitals, made orthogonal by Löwdin's method, and our own script averages over energy, so counts and shares are approximate.", "A shell's centre is the mean energy of the middle 80% of its filled states, over all its element's atoms, and its marks are the means around their 10% and 90% points. Its count includes its share of the bonds, so a formally empty shell has one too.", "In our tests against measurement (in arXiv:1505.05245 and arXiv:2007.11150), r²SCAN put the d states of Zn and Cd 1.6 to 3.2 eV too high.", "Energies are from the Fermi level, and states are counted down to −12 eV, or −17 for Ba 5p, Zn 3d, Ge 4s and Ge 4p. A shell may have gaps between its marks, so its centre is a mean and needn't be a level. Weight in a distant band can pull a mark far out, and the centre too.", "Densities of states are of both spins, and are converged to about 5%, except beside narrow peaks and in dips. Those at the Fermi level are averaged over about 0.1 eV, so beside a steep edge they take in its tail.", "The rest of the states lies in shells that aren't named, such as most elements' outer s, or in no orbital, as between the atoms. Most metals' empty p shells aren't projected on, so their neighbours' counts and shares take in part of that weight.", "The empty d shell of Ba is projected on for the shares, and not for the counts.", "The d shell of Ba is wide enough to take in part of the neighbours' states, so its weight at the Fermi level can be too high.", "These states are calculated without spin–orbit coupling, which would split Ba 5p and Pt 5d."], "structure": {"cell": {"a": 4.51, "c": 10.225}, "sites": [["Ba", "2g", 0, 0.5, 0.2534], ["Pt", "1a", 0, 0, 0], ["Pt", "1b", 0.5, 0.5, 0], ["Pt", "2g", 0, 0.5, 0.6238], ["Zn", "1c", 0.5, 0.5, 0.5], ["Ge", "1d", 0, 0, 0.5], ["Ge", "2g", 0, 0.5, 0.8794]], "relaxed_in": "r²SCAN", "starting_structure": "a calculated one from the Alexandria database"}, "values": {"filled_shells": {"Ba 5p": {"electrons_per_atom": 6.0, "centre_eV": -13.19, "lower_mark_eV": -13.4, "upper_mark_eV": -11.5}, "Pt 5d": {"electrons_per_atom": 9.1, "centre_eV": -3.38, "lower_mark_eV": -5.1, "upper_mark_eV": -1.8}, "Zn 3d": {"electrons_per_atom": 10.0, "centre_eV": -7.37, "lower_mark_eV": -7.5, "upper_mark_eV": -6.9}, "Ge 4s": {"electrons_per_atom": 1.6, "centre_eV": -8.76, "lower_mark_eV": -10.4, "upper_mark_eV": -2.3}, "Ge 4p": {"electrons_per_atom": 3.1, "centre_eV": -3.47, "lower_mark_eV": -6.4, "upper_mark_eV": -0.4}}, "states_at_the_fermi_level_per_eV_per_atom": 0.56, "mean_states_per_eV_per_atom_in_ranges_from_the_fermi_level": {"−1.5 to 0 eV": 0.45, "−0.3 to 0 eV": 0.54, "0 to 0.3 eV": 0.53, "0 to 1.5 eV": 0.43}, "shares_at_the_fermi_level_percent": {"Ge 4p": 37, "Pt 5d": 26, "Ba 5d": 21, "Ge 4s": 3, "the rest": 13}, "states_at_the_fermi_level_per_eV_per_atom_of_its_element": {"Ba 5d": 0.59, "Pt 5d": 0.36, "Zn 3d": 0.011, "Ge 4s": 0.051, "Ge 4p": 0.69}}, "ground_state": {"method": "r²SCAN", "program": "our DFT code", "energy_above_hull_meV_per_atom": 66, "magnetic_order": "none"}, "notes_on_the_results": {"notes": ["Within 1.5 eV of the Fermi level the density of states, per eV and atom and averaged over about 0.1 eV, is highest (0.58) at −0.65 eV. Within 1.5 eV of the Fermi level it is lowest (0.28) at −1.40 eV."]}, "run_times": {"this_property": ["Our DFT code, r²SCAN single point with density of states, 2 runs (10 atoms, 256 k-points, 1,575-point k-mesh for the density of states): 37 to 41 s each on 16 vCPUs (AMD EPYC).", "Of these, the runs added for the analysis of the shells (methods run: r²SCAN) used 11 vCPU-minutes.", "Of these, the runs added for the analysis of the Fermi level (methods run: r²SCAN) used 9.9 vCPU-minutes.", "A calculation may also rest on runs that weren't added for it."]}}